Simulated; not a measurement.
{"formula": "As2Te3", "space_group": "C2/m", "property": "a dopant's or impurity's charge states, levels and formation energy", "of": {"defect": "Mn on As's site", "site": ["As", "4i", 0.2951, 0, 0.8586]}, "series": ["Guests on As's site in As2Te3 (C2/m)", "Mn on As's site in different crystals"], "results": {"r²SCAN+rVV10": {"method": {"name": "r²SCAN+rVV10 supercell at one k-point, searched from several starting structures in PBEsol, corrected for its size, and set against HSE06's band edges, with the energies of the states that are stable or nearly so from a larger supercell of 100 atoms at four k-points", "program": "VASP 6.6.1 for the supercells and the alignment of the band edges, and our DFT code for the host's permittivities, gap in HSE06 and competing phases, with our own scripts for the search, the relaxations and the size correction", "known_error": "As it's run here, against 45 measured levels of 3d metals on a site (19 in Si or Ge), this method was 0.21 eV off on average, or 17% of the gap (101% at worst), and mostly too high, where guessing mid-gap is 24% off. Any that it didn't find in the gap (8) count as at its edge. That missed our pass mark, since it often mistook the change from one guest to another. As it's run here, 30 levels of 3d metals were 0.19 eV from measured ones on average, or 22% of their mean depth, and mostly too high. Any that it didn't find in the gap (1) count as at its edge. For impurities of all sorts it missed our pass mark in Ge, since it lacked over a fifth of the levels and it often mistook the change from one guest to another: 29 levels were 24% of the gap off on average, and mostly too high. The tests of the method as it's run here weren't blind: the calculation, and our rules for which values count, were refined after results on those cases had been seen, though nothing was fitted to them. With earlier builds and no larger supercell, a blind test passed our mark on 28 levels of Ti to Cu, nearly all in tetrahedral semiconductors, whose depths were 0.18 eV from measured ones on average (21% of the mean depth), though both in gaps of over 3.5 eV were 0.8 eV too high. Formation energies were checked only for 8 interstitial 3d metals in Si, and were 0.43 eV (16%) from measured ones on average, and mostly too low.", "formation_energies": "They are VASP's, all shifted by under 0.01 eV, which is our DFT code's difference from it on single points at a charge of 0, each with its own elements. That is because VASP's PAW files here are lighter."}, "values": {"host_band_gap_in_HSE06_eV": 0.76, "stable_charges": [1, 0, -1], "transition_levels": [{"charges": "+1/0", "below_conduction_band_eV": 0.46}, {"charges": "0/-1", "above_valence_band_eV": 0.4, "below_conduction_band_eV": 0.36}], "formation_energy_with_fermi_level_at_valence_band_top_eV": {"+1": -0.02, "0": 0.29, "-1": 0.68}, "formation_energy_with_fermi_level_in_mid_gap_eV": 0.29, "growth_for_these_energies": {"favours_the_defect": "most", "chemical_potentials_from_elements_at_0_K_eV": {"Mn": -1.32, "As": 0.0}, "in_equilibrium_with": ["elemental As", "solid MnTe₂ from the Materials Project"]}, "unpaired_electrons": {"+1": 3, "0": 4, "-1": 5}, "capture_of_a_carrier": {"check_of_the_relaxation_energy": {"method": "r²SCAN+rVV10 in VASP, on its own structures, corrected for each cell's size", "in_the_first_supercell_at_one_k_point_eV": 0.22, "note": "If the defect's level is nearly degenerate, those four can hide a real Jahn–Teller distortion, and that cell's value may itself be too low."}, "doubt": "In r²SCAN+rVV10 a larger supercell with four k-points makes the relaxation energy 32% lower. If the defect's level is nearly degenerate, those four can hide a real Jahn–Teller distortion, and that cell's value may itself be too low. Neither cell's value is known to be right. This capture's own is the first cell's, so it and the distance, Huang–Rhys factor, barrier and emission that go with it can't be trusted. The zero-phonon line doesn't depend on it.", "charge_before": -1, "captures": "hole", "zero_phonon_line_eV": 0.4, "relaxation_energy_eV": 0.22, "mean_phonon_energy_meV": 10, "huang_rhys_factor": null, "classical_barrier_to_nonradiative_capture_eV": null, "emission_peak_if_radiative_eV": null, "emission_width_at_300_K_eV": null}}, "bader_charges": {"method": "Bader's partition of r²SCAN+rVV10's density in our DFT code, on VASP's structures and spins, in units of e. They are usually much smaller than formal charges.", "by_the_cell's_charge": {"+1": {"guest": 0.87, "atom_that_it_replaces": 0.23, "nearest_neighbours": [{"element": "Te", "count": 6, "mean_charge": -0.2, "in_the_perfect_crystal": -0.12}]}, "0": {"guest": 0.92, "atom_that_it_replaces": 0.23, "nearest_neighbours": [{"element": "Te", "count": 6, "mean_charge": -0.25, "in_the_perfect_crystal": -0.12}]}, "−1": {"guest": 0.96, "atom_that_it_replaces": 0.23, "nearest_neighbours": [{"element": "Te", "count": 6, "mean_charge": -0.3, "in_the_perfect_crystal": -0.12}]}}}, "second_code": {"method": "Our DFT code repeated the stable states in r²SCAN+rVV10 as single points on VASP's structures and spins, with its own PAW files and its own energies of the elements. It then searched each for a lower electronic state, with the spin free and the atoms held. The structures, the band edges, any change in a larger supercell and any hydrogen-like estimate are taken from the first calculation, so those aren't checked.", "levels_above_valence_band": {"(+1/0)": {"dft_eV": 0.32, "difference_as_percent_of_the_gap": 1.6}, "(0/−1)": {"VASP_eV": 0.4, "dft_eV": 0.39, "difference_as_percent_of_the_gap": -0.4}}, "formation_energy_from_the_elements_in_mid_gap": {"VASP_eV": -1.03, "dft_eV": -1.03, "difference_as_percent": 0.1}, "search_by_charge": {"+1": "It found no state more than 0.05 eV lower.", "0": "It found no state more than 0.05 eV lower.", "−1": "It found no state more than 0.05 eV lower."}}}, "HSE06": {"method": {"name": "HSE06 supercell at one k-point, with the atoms relaxed from where r²SCAN+rVV10 left them after a search in PBEsol, and also from where the other hybrid did, and corrected for its size, with r²SCAN+rVV10's changes of energy in a larger supercell of 100 atoms at four k-points", "program": "Our DFT code, after the semilocal runs in VASP 6.6.1, with our own scripts for the search, the relaxations and the size correction", "known_error": "As it's run here, against 45 measured levels of 3d metals on a site (19 in Si or Ge), this method was 0.18 eV off on average, or 16% of the gap (101% at worst), where guessing mid-gap is 24% off. Any that it didn't find in the gap (7) count as at its edge. That missed our pass mark, since it often mistook the change from one guest to another. As it's run here, 30 levels of 3d metals were 0.18 eV from measured ones on average, or 21% of their mean depth. Any that it didn't find in the gap (5) count as at its edge. For impurities of all sorts it missed our pass mark in Ge, since it lacked over a fifth of the levels and it often mistook the change from one guest to another: 30 levels were 24% of the gap off on average, and mostly too high. The tests of the method as it's run here weren't blind: the calculation, and our rules for which values count, were refined after results on those cases had been seen, though nothing was fitted to them."}, "values": {"host_band_gap_eV": 0.73, "stable_charges": null, "transition_levels": [{"charges": "+1/0", "above_valence_band_eV": null, "below_conduction_band_eV": null}, {"charges": "0/-1", "above_valence_band_eV": 0.13, "below_conduction_band_eV": 0.6}]}}, "DD-RSH-CAM": {"method": {"name": "DD-RSH-CAM supercell at one k-point, with the atoms relaxed from where r²SCAN+rVV10 left them after a search in PBEsol, and also from where the other hybrid did, and corrected for its size, with r²SCAN+rVV10's changes of energy in a larger supercell of 100 atoms at four k-points", "program": "Our DFT code, after the semilocal runs in VASP 6.6.1, with our own scripts for the search, the relaxations and the size correction", "known_error": "As it's run here, against 42 measured levels of 3d metals on a site (19 in Si or Ge), this method was 0.23 eV off on average, or 19% of the gap (89% at worst), where guessing mid-gap is 24% off. Any that it didn't find in the gap (7) count as at its edge. That missed our pass mark, since it often mistook the change from one guest to another. It gave no value for 3 more. As it's run here, 27 levels of 3d metals were 0.44 eV from measured ones on average, or 51% of their mean depth. We count that as a miss. Any that it didn't find in the gap (7) count as at its edge. It gave no value for 3 more, which may be the harder ones. For impurities of all sorts it missed our pass mark in Ge, since it lacked over a fifth of the levels and it often mistook the change from one guest to another: 30 levels were 23% of the gap off on average, and mostly too high. The tests of the method as it's run here weren't blind: the calculation, and our rules for which values count, were refined after results on those cases had been seen, though nothing was fitted to them."}, "values": {"host_band_gap_eV": 0.6, "stable_charges": [0, -1], "further_charges_may_be_stable": true, "transition_levels": [{"charges": "0/-1", "above_valence_band_eV": null, "below_conduction_band_eV": null}]}}}, "formation_energy_from_the_elements_in_mid_gap": {"about": "The guest comes from its element at 0 K, and any atom that it replaces returns to its own, so no compound limits their chemical potentials. The Fermi level is in the middle of HSE06's gap, and each method has its own lowest charge there. The elements have r²SCAN's structures and magnetic orders in each method, but for weak moments and moves worth under 0.05 eV, and any change that r²SCAN found in a larger supercell is added in each. Unless it's noted otherwise, the r²SCAN and rev-vdW-DF2 values are VASP's, shifted by our DFT code's difference from it on single points in r²SCAN. The HSE06 value comes from the same code and supercells as its levels, with no dispersion forces. The rev-vdW-DF2 value comes from single points in VASP on r²SCAN's structures and spins, at each charge within 0.5 eV of the lowest in r²SCAN. HSE06's and rev-vdW-DF2's formation energies haven't been checked against measurements. The charge in mid-gap is 0 in r²SCAN+rVV10, +1 in rev-vdW-DF2.", "r²SCAN+rVV10": {"program": "VASP, shifted towards our DFT code", "charge": 0, "energy_eV": -1.03}, "HSE06": {"no_value": "It isn't settled in this method."}, "rev-vdW-DF2": {"program": "VASP, shifted towards our DFT code", "charge": 1, "energy_eV": -0.47}, "agreement": {"on_the_sign": "they agree", "spread_eV": 0.56, "spread_as_percent_of_the_mean_size": 75}}, "explaining_quantities": {"about": "These are for the first supercell, and the charges that came out stable, except those whose energy is only an estimate. Each functional relaxes from the last one's structure, and stops once it's predicted to gain under 8 meV more (16 in r²SCAN, after its first step), so distances may be a few hundredths of an Å off its own minimum, or still the last one's. One k-point can split bonds that should be equal, by as much as 6% for a soft centre in a narrow gap, and so a splitting of that size doesn't show a real distortion. A guest's move off its site may be false too. Orbitals are Kohn–Sham ones at the supercell's one k-point, which misses the band edges, and count from that functional's own valence-band top with no correction for the cell's charge, so they aren't transition levels. The nearest atoms needn't all be bonded.", "host_band_edges_on_r²SCAN+rVV10's_structure_with_the_mean_potentials_aligned": {"r²SCAN+rVV10": {"valence_band_top_eV": 0.0, "conduction_band_bottom_eV": 0.52}, "HSE06": {"valence_band_top_eV": -0.15, "conduction_band_bottom_eV": 0.61}}, "host_static_permittivity_in_r²SCAN_principal_values": [21.2, 119.8, 139.8], "r²SCAN+rVV10": {"moments_and_shares": "within VASP's atomic spheres", "nearest_atoms_of_the_replaced_atom_Å": {"Te": [2.73, 2.93, 2.93, 3.0]}, "by_charge": {"+1": {"nearest_atoms_Å": {"Te": [2.68, 2.77, 2.78, 2.78, 2.79]}, "guest_off_its_site_Å": 0.1, "largest_move_of_a_host_atom_Å": 0.39, "the_cell's_moment_μB": 3, "moment_on_the_guest_μB": 3.52, "highest_filled_orbital": {"eV": -0.15, "percent_on_the_guest": 3}, "lowest_empty_orbital": {"percent_on_the_guest": 28}}, "0": {"nearest_atoms_Å": {"Te": [2.79, 2.82, 2.91, 3.0]}, "guest_off_its_site_Å": 0.13, "largest_move_of_a_host_atom_Å": 0.51, "the_cell's_moment_μB": 4, "moment_on_the_guest_μB": 3.91, "highest_filled_orbital": {"eV": 0.08, "percent_on_the_guest": 20}, "lowest_empty_orbital": {"eV": 0.4, "percent_on_the_guest": 29}}, "-1": {"nearest_atoms_Å": {"Te": [2.84, 2.84, 2.88, 2.89, 2.9]}, "guest_off_its_site_Å": 0.07, "largest_move_of_a_host_atom_Å": 0.22, "the_cell's_moment_μB": 5, "moment_on_the_guest_μB": 4.26, "highest_filled_orbital": {"eV": 0.14, "percent_on_the_guest": 25}, "lowest_empty_orbital": {"eV": 0.63, "percent_on_the_guest": 1}}}}, "HSE06": {"moments_and_shares": "Hirshfeld's and Voronoi's, in our DFT code", "nearest_atoms_of_the_replaced_atom_Å": {"Te": [2.82, 2.82, 2.91, 2.92, 2.99]}, "by_charge": {"+1": {"is_settled": false, "nearest_atoms_Å": {"Te": [2.84, 2.84, 2.87]}, "guest_off_its_site_Å": 0.11, "largest_move_of_a_host_atom_Å": 0.42, "the_cell's_moment_μB": 3, "moment_on_the_guest_μB": 4.04, "highest_filled_orbital": {"eV": -0.19, "percent_on_the_guest": 2}, "lowest_empty_orbital": {"eV": 0.3, "percent_on_the_guest": 10}}, "0": {"is_settled": false, "nearest_atoms_Å": {"Te": [2.71, 2.84, 2.93, 3.03]}, "guest_off_its_site_Å": 0.12, "largest_move_of_a_host_atom_Å": 0.49, "the_cell's_moment_μB": 4, "moment_on_the_guest_μB": 4.23, "highest_filled_orbital": {"eV": -0.07, "percent_on_the_guest": 5}, "lowest_empty_orbital": {"eV": 0.44, "percent_on_the_guest": 14}}, "-1": {"is_settled": false, "nearest_atoms_Å": {"Te": [2.88, 2.88, 2.9, 2.94, 2.94]}, "guest_off_its_site_Å": 0.07, "largest_move_of_a_host_atom_Å": 0.24, "the_cell's_moment_μB": 5, "moment_on_the_guest_μB": 4.5, "highest_filled_orbital": {"eV": -0.07, "percent_on_the_guest": 6}, "lowest_empty_orbital": {"eV": 0.91, "percent_on_the_guest": 1}}}}, "DD-RSH-CAM": {"moments_and_shares": "Hirshfeld's and Voronoi's, in our DFT code", "nearest_atoms_of_the_replaced_atom_Å": {"Te": [2.72, 2.82, 2.82, 2.93, 2.93, 2.99]}, "by_charge": {"-1": {"is_settled": false, "nearest_atoms_Å": {"Te": [2.89, 2.91, 2.91, 2.98, 2.99]}, "guest_off_its_site_Å": 0.11, "largest_move_of_a_host_atom_Å": 0.41, "the_cell's_moment_μB": 5, "moment_on_the_guest_μB": 4.66, "highest_filled_orbital": {"eV": -0.13, "percent_on_the_guest": 3}, "lowest_empty_orbital": {"eV": 0.85, "percent_on_the_guest": 1}}}}}, "structure": {"host": {"relaxed_in": "r²SCAN+rVV10", "relaxed_by": "our DFT code", "cell": {"a": 14.613, "b": 4.022, "c": 9.989, "beta": 94.73}, "sites": [["As", "4i", 0.1175, 0, 0.4386], ["As", "4i", 0.2951, 0, 0.8586], ["Te", "4i", 0.1283, 0, 0.9679], ["Te", "4i", 0.2785, 0, 0.3361], ["Te", "4i", 0.4653, 0, 0.7121]], "starting_structure": "a measured one from the Crystallography Open Database"}, "defect_in_r²SCAN+rVV10": {"supercell_vectors_Å": [[-0.856, 0.0, 9.952], [7.307, -10.054, 0.024], [7.307, 10.054, 0.024]], "the_16_nearest_atoms_from_the_guest_by_charge_Å": {"+1": [["Te", -2.37, -0.01, 1.17], ["Te", 2.33, -0.01, -1.33], ["Te", -0.86, 1.94, -1.78], ["Te", 0.96, -1.93, 1.75], ["Te", -0.89, -1.94, -1.78], ["Te", 0.96, 1.94, 1.76], ["As", -1.53, 2.03, 2.91], ["As", -1.52, -2.01, 2.94], ["As", 1.55, 2.12, -2.85], ["As", 1.48, -2.15, -2.92], ["As", 0.0, 4.11, 0.11], ["As", -0.02, -4.11, 0.1], ["As", -2.41, 0.01, -4.22], ["Te", -2.52, 4.02, 1.15], ["Te", -2.53, -4.03, 1.16], ["Te", -0.77, 0.01, 4.9]], "0": [["Te", -2.36, 0.01, 1.24], ["Te", 2.29, 0.04, -1.37], ["Te", 1.0, 1.97, 1.71], ["Te", -0.92, -1.98, -1.79], ["Te", 1.09, -2.0, 1.81], ["Te", -0.99, 2.09, -1.91], ["As", -1.39, -2.02, 2.93], ["As", -1.47, 2.04, 2.89], ["As", 1.47, -2.06, -2.92], ["As", 1.4, 2.16, -3.0], ["As", 0.13, -4.08, 0.17], ["As", 0.02, 4.13, 0.07], ["As", -2.22, 0.02, -4.14], ["Te", -2.42, -4.01, 1.18], ["Te", -2.48, 4.05, 1.17], ["Te", -0.6, 0.02, 4.89]], "-1": [["Te", -2.55, -0.01, 1.2], ["Te", 0.94, 2.02, 1.76], ["Te", 0.94, -2.02, 1.76], ["Te", 2.5, 0.0, -1.43], ["Te", -0.88, -2.0, -1.89], ["Te", -0.89, 2.0, -1.9], ["As", -1.57, 1.97, 2.84], ["As", -1.57, -1.98, 2.84], ["As", 1.54, 2.07, -2.89], ["As", 1.55, -2.07, -2.88], ["As", -0.03, 4.06, 0.08], ["As", -0.02, -4.07, 0.07], ["As", -2.37, 0.0, -4.23], ["Te", -2.56, 4.0, 1.1], ["Te", -2.55, -4.01, 1.09], ["Te", -0.76, 0.0, 4.84]]}}}, "notes": {"on all the methods": ["Charges from +4 to −2 were calculated, in a supercell of 50 atoms whose images lie 10.0 Å apart. There, at one mean-value k-point, away from Γ, VASP relaxed 134 defect structures with PBEsol, and then, with r²SCAN+rVV10, the best at each charge that the defect held. A relaxation stops, often at its first step in the second functional, once it is predicted to gain under 4 meV more in the first or 8 meV in the second (16 after its first step), and that gain is counted. One that runs out of steps may have up to 50 meV left. The size correction (after Kumagai and Oba) uses a static permittivity of 21 to 140 by axis. Of the structures in PBEsol, 12 began from random distortions on the reported site, at charges of +1, 0 and −1. Where PBEsol left other forms near the best there, the lowest few were relaxed in r²SCAN+rVV10 too. Last, two in PBEsol began from the best structure of a nearby charge. That stage found no clearly lower state that is counted. Since the first supercell's size can decide between close structures, one more of them, at a charge of +1, was relaxed in r²SCAN+rVV10 in a larger one too. No clearly lower state came of that. Each of two sites of As had its own search through the charges. The numbers here are for the site As2, on which the defect costs least in r²SCAN+rVV10, to within 0.05 eV, at a charge of 0.", "The levels on the other site are only for information, and are from r²SCAN+rVV10's energies in the first supercell, counted from HSE06's valence-band top. On As1 it costs 0.42 eV more in mid-gap, and has (0/−1) at 0.31 eV.", "Only the nearest neighbours are listed, so longer bonds may be left out.", "An element's sites are numbered in the order in which the structure lists them.", "Every value leaves out spin–orbit coupling, which in r²SCAN+rVV10 narrows the host's gap by 0.14 eV (26%).", "The host was relaxed with its symmetry kept. On a coarser k-mesh that both codes took, VASP's gap with the supercell's PAW files differs from our DFT code's in HSE06 by −0.042 eV (−5.5%), and in DD-RSH-CAM by −0.019 eV (−3.1%). The conduction-band bottom is set by our DFT code's gap, so depths below it from VASP's cells would change by as much against VASP's own.", "DD-RSH-CAM's share of exact exchange comes from the electronic permittivity in r²SCAN, and wasn't made self-consistent. Fitted to the screening in the random-phase approximation on r²SCAN's bands, its inverse range is 1.20 Å⁻¹.", "The search can still miss a lower structure. In 91 settled defects of a random sample, twelve further random starting structures at each charge that they held lowered the least energy at some Fermi level by over 0.1 eV in 11, in r²SCAN's first supercell. The median of those falls was 0.4 eV (17% of the gap), and the largest 1.9 eV. Counting unstable charges too, 27 of 424 states fell by over 0.1 eV. This record's values include no such further random structures.", "To scale any error here, 0.1 eV is 13% of this crystal's gap in HSE06. The tests and other runs of ours that the methods' notes cite mostly used earlier builds of the programs."], "on r²SCAN+rVV10": ["Aligned by the mean electrostatic potential, HSE06's valence-band top lies 0.15 eV below r²SCAN+rVV10's, and its conduction-band bottom 0.09 eV above r²SCAN+rVV10's, whose gap is 0.52 eV with the supercell's settings. Unless it is said below, a deep level stays put while those edges move, so its depth changes by that edge's shift.", "With r²SCAN+rVV10, VASP also relaxed the states that are stable or nearly so in a larger supercell, of 100 atoms whose images lie 14.6 Å apart, and corrected them likewise. That changed their energies by +0.19 eV at +1, +0.21 eV at 0 and +0.16 eV at −1. In that cell they and the perfect crystal were last relaxed with four k-points in place of one, which by itself changed their energies by up to 0.01 eV. The results include those changes, while the structures and the relaxation that follows a capture are the first cell's. Any other charge takes the change of the nearest one that was repeated. Counting from the valence-band top, the first cell alone gave (+1/0) at 0.29 eV; (0/−1) at 0.45 eV. A still larger cell might move the formation energy by up to as much again, either way.", "At a charge of −1 the defect can capture a hole from the valence-band top, which frees 0.40 eV. The atoms then move, by 7.6 amu^½ Å in mass-weighted distance, and give 0.22 eV to phonons. Of that relaxation, 0.03 eV is the correction for the cell's size, mostly for the ions' polarisation beyond it. The motion and its forces are only those within the cell. By the forces that set off that motion, the phonons' mean energy is 10 meV. Any error in HSE06's gap passes into these energies. This isn't the light of a transition within Mn's own d or f shells, which wasn't calculated. In our tests of an earlier version of this method in GaN, emission peaks were 0.15 to 0.9 eV too low, or 4 to 26% of its gap. In r²SCAN+rVV10 a larger supercell with four k-points makes the relaxation energy 32% lower. If the defect's level is nearly degenerate, those four can hide a real Jahn–Teller distortion, and that cell's value may itself be too low. Neither cell's value is known to be right. This capture's own is the first cell's, so it and the distance, Huang–Rhys factor, barrier and emission that go with it can't be trusted. The zero-phonon line doesn't depend on it.", "Where Mn has a partly filled d or f shell, its levels are less sure, since r²SCAN misplaces such a shell.", "With the Fermi level at the valence-band top, the formation energy is 3.25 eV at a charge of −2. By these runs that charge is never stable, and in a larger cell the defect may not keep it.", "No formation energy is given at a charge of +4 or +2, where the spin that lay lowest in PBEsol had some of its charge in a band, so that the one that was kept may be an excited state.", "With the Fermi level less than 0.02 eV above the valence-band top, or less than 0.08 eV below the conduction-band bottom, its energy is below zero, so it would form until it had pushed the Fermi level back.", "The charge 0 is stable by only 0.05 eV, which is within this method's error, so it may not be stable at all.", "The chemical potentials rest on energies at 0 K in r²SCAN+rVV10, by our DFT code, of the elements, the host and any competing phases, each relaxed within its symmetry and searched for lower magnetic states in small cells. Those phases were picked from lists of known and predicted crystals by earlier calculations and learned potentials' estimates, so one may have been missed. Unmeasured cells that seem to be only the host with a little of the guest weren't counted."], "on HSE06": ["Our DFT code then relaxed the perfect cell and ten of the defect's structures in HSE06, on the same lattice but without dispersion forces. The perfect cell's atoms moved by up to 0.03 Å, which gained 0.08 eV, and the defect's structures were given the same moves beforehand. The valence-band top and the gap of 0.73 eV are HSE06's by our DFT code for the crystal's own cell, whose atoms were relaxed likewise, but on a k-mesh and with its symmetry kept. That narrowed the gap by 0.03 eV.", "A carrier is widely spread in the hybrid. In so small a cell such a hole's exchange with itself and the size correction tend to make its level too deep, and it may really be shallow. The levels beside a charge of +1 aren't settled.", "At each structure's end our DFT code searched for a lower electronic state, with the net spin free. The atoms were held in that search, so it can miss a state that is lower only once they have moved. At a charge of −2 it found a state 1.11 eV lower, with a net moment of 4.0 μB, which isn't counted, since a carrier is in a band or a wide orbital there, which gains too much by exchange with itself in so small a cell.", "At a charge of −1 the defect was also relaxed from the structure and spin that it has in DD-RSH-CAM, which gave no clearly lower state that it holds tightly.", "With r²SCAN+rVV10, VASP also relaxed the states that are stable or nearly so in a larger supercell, of 100 atoms whose images lie 14.6 Å apart, and corrected them likewise. That changed their energies by +0.19 eV at +1, +0.21 eV at 0 and +0.16 eV at −1. In that cell they and the perfect crystal were last relaxed with four k-points in place of one, which by itself changed their energies by up to 0.01 eV. HSE06 wasn't run in that cell, and its energies at those charges are given the same changes. Any other charge takes the change of the nearest one that was repeated.", "As the Fermi level rises through the gap, the defect's charge seems to go from +1 to 0, then −1. (+1/0) isn't settled, and came out 0.09 eV above the valence-band top and 0.65 eV below the conduction-band bottom. (0/−1) lies 0.13 eV above the valence-band top and 0.60 eV below the conduction-band bottom.", "Counting from the valence-band top, the study from r²SCAN+rVV10's energies, in HSE06's gap of 0.76 eV on r²SCAN's structure, has (+1/0) at 0.31 eV; (0/−1) at 0.40 eV.", "At a charge of +1, with three unpaired electrons and 76% of the atoms' spin on one Mn, it has 6 Te at 2.70 to 2.87 Å, where As had 6 Te at 2.72 to 2.98 Å. At a charge of 0, with four unpaired electrons and 86% of the atoms' spin on one Mn, it has 6 Te at 2.70 to 3.03 Å, where As had 6 Te at 2.72 to 2.98 Å.", "In HSE06 some of the charge is in a band at a charge of +4 and +2, so those are left out.", "The defect's own relaxation in HSE06 gained 0.09 eV at +1, 0.05 eV at 0, 0.06 eV at −1 and 0.07 eV at −2. At a charge of +1 a carrier has a wide orbital, which in so small a cell gains up to 0.09 eV too much by exchange with itself, so it may be bound that much less.", "Where Mn has a partly filled d or f shell, its levels are less sure, since its starting structures and spins come from semilocal functionals, and a hybrid too can misplace such a shell."], "on DD-RSH-CAM": ["Our DFT code then relaxed the perfect cell and ten of the defect's structures in DD-RSH-CAM, on the same lattice but without dispersion forces. The perfect cell's atoms moved by up to 0.02 Å, which gained 0.01 eV, and the defect's structures were given the same moves beforehand. The valence-band top and the gap of 0.60 eV are DD-RSH-CAM's by our DFT code for the crystal's own cell, whose atoms were relaxed likewise, but on a k-mesh and with its symmetry kept. That hardly changed the gap. DD-RSH-CAM's share of exact exchange falls from 100% at short range to 3% at long range, which is the inverse of the crystal's electronic permittivity, and is half way between at 0.4 Å.", "At each structure's end our DFT code searched for a lower electronic state, with the net spin free. The atoms were held in that search, so it can miss a state that is lower only once they have moved. At a charge of −2 it found a state 3.80 eV lower, with a net moment of 4.0 μB, which isn't counted, since a carrier is in a band or a wide orbital there, which gains too much by exchange with itself in so small a cell.", "At a charge of −1 the defect was also relaxed from the structure and spin that it has in HSE06, which gave no clearly lower state that it holds tightly.", "With r²SCAN+rVV10, VASP also relaxed the states that are stable or nearly so in a larger supercell, of 100 atoms whose images lie 14.6 Å apart, and corrected them likewise. That changed their energies by +0.19 eV at +1, +0.21 eV at 0 and +0.16 eV at −1. In that cell they and the perfect crystal were last relaxed with four k-points in place of one, which by itself changed their energies by up to 0.01 eV. DD-RSH-CAM wasn't run in that cell, and its energies at those charges are given the same changes. Any other charge takes the change of the nearest one that was repeated.", "As the Fermi level rises through the gap, the defect's charge goes from 0 to −1. (0/−1) isn't settled: at a charge of 0, a further hole may well be held like the one before it, but this method can't show by how much. It isn't known whether the defect can turn positive.", "Counting from the valence-band top, the study from r²SCAN+rVV10's energies, in HSE06's gap of 0.8 eV, has (+1/0) at 0.31 eV; (0/−1) at 0.40 eV. That puts (+1/0) 0.45 eV and (0/−1) 0.36 eV below HSE06's conduction-band bottom.", "In DD-RSH-CAM some of the charge is in a band at a charge of +4, +2 and +1, so those are left out.", "The defect's own relaxation in DD-RSH-CAM gained 0.18 eV at 0, 0.13 eV at −1 and 0.30 eV at −2.", "Where Mn has a partly filled d or f shell, its levels are less sure, since its starting structures and spins come from semilocal functionals, and a hybrid too can misplace such a shell.", "These further numbers aren't settled. By DD-RSH-CAM's own states, at +4, +2, +1, 0, −1 and −2, (0/−1) lies 0.07 eV inside the valence band. The energy of so spread a hole depends on the cell. At its one k-point, the perfect crystal's highest filled level lies 0.16 eV below the valence-band top, and the hole gains up to 0.06 eV by exchange with itself."]}, "run_times": ["HSE06 single point, with a search for lower states, in our DFT code (50 atoms): 381 s on 8 vCPUs (AMD EPYC).", "HSE06 relaxation, with a search for lower states, in our DFT code, 11 runs (50 atoms): 371 to 7,637 s each on 8 vCPUs (AMD EPYC, Intel Xeon).", "HSE06 band edges of the host in our DFT code, 2 runs (10 atoms): 65 to 84 s each on 16 vCPUs (Intel Xeon).", "HSE06 relaxation of the host's own cell in our DFT code (10 atoms): 131 s on 8 vCPUs (Intel Xeon).", "DD-RSH-CAM single point, with a search for lower states, in our DFT code (50 atoms): 436 s on 8 vCPUs (AMD EPYC).", "DD-RSH-CAM relaxation, with a search for lower states, in our DFT code, 12 runs (50 atoms): 474 to 3,560 s each on 8 vCPUs (AMD EPYC, Intel Xeon).", "DD-RSH-CAM band edges of the host in our DFT code, 2 runs (10 atoms): 95 to 161 s each on 16 vCPUs (Intel Xeon).", "DD-RSH-CAM relaxation of the host's own cell in our DFT code (10 atoms): 118 s on 8 vCPUs (Intel Xeon).", "HSE06 single point of a reference in our DFT code, 2 runs (2 to 29 atoms): 110 to 716 s each on 8 vCPUs (AMD EPYC, Intel Xeon).", "r²SCAN+rVV10 single point, with a search for lower states, in our DFT code, 4 runs (50 atoms): 50 to 150 s each on 8 vCPUs (AMD EPYC, Intel Xeon).", "r²SCAN+rVV10 single point of a reference in our DFT code, 2 runs (2 to 29 atoms): 14 to 79 s each on 8 vCPUs (AMD EPYC, Intel Xeon)."]}